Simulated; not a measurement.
{"subject": "Diffusion of O as an interstitial along the metastable form of the coincidence interface of NiAl(110) with N-terminated wurtzite AlN(000-1)", "series": ["Interstitials diffusing along the metastable form of the coincidence interface of NiAl(110) with N-terminated wurtzite AlN(000-1), in which the moving element changes", "Diffusion of O as an interstitial along interfaces of NiAl (CsCl type), in which the liner or cap changes"], "method": "Plane-wave PAW r²SCAN, at a cutoff of 540 eV, with no spin–orbit coupling, zero-point energy, tunnelling or entropy. The periodic cell has 196 sites and one defect, 8.1 Å from its images. Its size is fixed, as are the atoms at its second interface, 14.2 Å away through the NiAl and 10.3 Å on the other side. The perfect crystal's cell has 128 sites, and meshes that are about as dense. A learned potential proposed the defect's forms and the hops between them, some of several atoms at once, from 4.5 Å into the NiAl, where heights are negative, to 1.0 Å beyond the interface. The guest wasn't tried on the sites of the AlN or inside that, where it may lie lower. An optimiser of ours then relaxed on r²SCAN's forces the forms that might be lowest, and the forms and saddles of the lowest routes, aiming at 0.03 eV/Å, on 4 k-points and with a Gaussian smearing of 0.25 eV. Those runs had no spin. For some lesser hop it found only a path that stays under the route's top, and no saddle. Hops in which atoms pass from site to site in a ring round the cell, or that take an antisite about half its width from the rest of the defect, were left out. Each relaxed hop was traced from end to end, in steps that move no atom by more than about 1 Å, so a short one may have no points but its ends and its top. No frequencies were calculated. Each energy is a single point on 26 k-points, with a search for lower electronic states, extrapolated from a smearing of 0.15 eV. There the program solves a few k-points and interpolates to the rest, and the search's trials take a coarser mesh. The other methods are such single points on r²SCAN's deciding structures, on 26 k-points, scaled to their own volume of NiAl: PBEsol (510 eV, lengths × 0.9993) and RPBE (510 eV, lengths × 1.0186). Lengths, charges and moments are r²SCAN's. A route is a chain of hops that carries O on without end, at least partly along the named direction, and its migration barrier is its highest point over that defect's lowest form. Each migration barrier counts from the lowest state in its own cell, so where the interface binds the mover it can have a higher one than the crystal and still carry more.", "known_errors": "In random cases without a gap, a second search, twice as hard and on another potential, changed the easiest direction's value by 0.03 eV on average (2% of the mean value), and by over 0.1 eV in 4 of 32, and the other direction's by 0.02 eV on average (1% of the mean value), and by over 0.1 eV in 3 of 32. In tests, mostly of metals' grain boundaries, a new search in a cell of about twice the area changed the easiest direction's value by 0.15 eV on average (8% of the mean value), and by over 0.1 eV in 7 of 12, and the other direction's by 0.13 eV on average (6% of the mean value), and by over 0.1 eV in 3 of 11. One ordered boundary or interface at 0 K isn't a real one, which is more disordered and has many routes.", "lab_check": "This sort missed its lab check, of activation energies along wires' interfaces. Differences between liners or caps were off by 0.39 eV, or 128% of their measured size. Real liners and caps are often amorphous, and ours are crystals.", "clean_interface": {"method": "r²SCAN", "surface_cells_of_wire_and_partner": [8, 11], "angle_between_their_shortest_lattice_vectors_deg": 12.4, "wire_strain_percent": 0, "partner_principal_strains_percent": [3.7, -2.7], "wire_thickness_A": 14.2, "partner_thickness_A": 10.2, "wire_atoms_in_a_full_layer": 16, "wire_atoms_added_at_the_interface": -4, "wires_outer_layers": [{"atoms": 12, "spacing_from_the_partners_first_layer_A": 1.83}], "pairs_across_the_interface": {"Al-Al": {"shortest_A": 2.63, "within_2.9_A": {"pairs_per_nm2": 5.4, "mean_A": 2.78}}, "Al-N": {"shortest_A": 1.88, "within_2.3_A": {"pairs_per_nm2": 7.5, "mean_A": 1.98}}, "Ni-Al": {"shortest_A": 2.69, "within_2.94_A": {"pairs_per_nm2": 6.5, "mean_A": 2.8}}, "Ni-N": {"shortest_A": 1.95, "within_2.34_A": {"pairs_per_nm2": 6.5, "mean_A": 2.01}}}, "work_of_separation_J_m2": 3.93, "parted_face": "The faces keep the interface's own arrangement or number of atoms, so they aren't both perfect.", "work_of_adhesion_against_a_perfect_face_J_m2": 3.37, "work_of_parting_one_layer_within_the_wire_J_m2": 3.3, "found_by": "learned potentials' searches over translations and the number of the wire's formula units, with the lowest forms relaxed in r²SCAN. The orientation and termination were chosen, and the interface was kept sharp.", "antisites": "The clean interface already has Ni near a site of the crystal's Al (0.9 Å from the plane). Sites here are named by their atoms in the clean cell. So a guest or vacancy in such an atom's place is really on the other sublattice, and its binding includes that antisite's removal, while the other element in its place restores the crystal's order."}, "doubts": ["Some of these results are doubtful; see the notes after them."], "in_the_perfect_crystal": [{"defect": "O as an interstitial", "searched": {"PET-MAD": {"starts": 19, "forms": 1, "paths": 5}, "r²SCAN": {"forms": 2, "paths": 1, "further_tops_looked_at": 1}}, "forms": [{"form": "A", "O": {"neighbours_A": {"Al": [1.77, 1.77], "Ni": [1.92, 1.92]}, "next_atom_beyond_those_A": 2.62, "Voronoi_volume_A3": 8.4, "Bader_charge_e": -1.6}, "over_the_lowest_form_eV": {"r²SCAN": 0.0}}, {"form": "B", "O": {"neighbours_A": {"Al": [1.73, 1.73], "Ni": [2.14, 2.14, 2.23, 2.23]}, "next_atom_beyond_those_A": 3.18, "Voronoi_volume_A3": 8.2, "Bader_charge_e": -1.6}, "over_the_lowest_form_eV": {"r²SCAN": 0.06}}], "main_hops": [{"hop": 1, "between_forms": ["B", "B"], "atoms_that_move_A": [["O", 2.03]], "O_at_the_top": {"neighbours_A": {"Al": [1.73, 1.73], "Ni": [2.14, 2.14, 2.23, 2.23]}, "next_atom_beyond_those_A": 3.18, "Voronoi_volume_A3": 8.2, "Bader_charge_e": -1.6}, "top": "Its higher end, as no barrier was found between the two.", "top_over_its_two_ends_eV": {"r²SCAN": [0.0, 0.0]}, "top_over_the_lowest_form_eV": {"r²SCAN": 0.06}}], "lowest_route_in_any_direction": {"hops_in_a_repeat": 2, "repeat_A": 2.86, "highest_hop": 1, "migration_barrier_eV": {"r²SCAN": 0.06, "PBEsol": 0.15, "RPBE": 0.09}}}], "at_the_interface": [{"defect": "O as an interstitial", "searched": {"PET-MAD": {"starts": 224, "forms": 53, "paths": 489}, "r²SCAN": {"forms": 24, "paths": 23, "further_tops_looked_at": 29}}, "forms": [{"form": "A", "O": {"height_A": -1.16, "neighbours_A": {"Al": [1.78, 1.81, 1.81]}, "next_atom_beyond_those_A": 2.63, "Voronoi_volume_A3": 11.8, "Bader_charge_e": -1.8, "moment_muB": -0.0}, "atoms_between_sites": ["Ni", "O"], "host_atoms_well_off_their_sites": 1, "over_the_lowest_form_eV": {"r²SCAN": 0.0}}, {"form": "B", "O": {"height_A": -1.12, "neighbours_A": {"Al": [1.83, 1.85, 1.86], "Ni": [2.04]}, "next_atom_beyond_those_A": 2.58, "Voronoi_volume_A3": 10.1, "Bader_charge_e": -1.74}, "atoms_between_sites": ["Al", "O"], "host_atoms_well_off_their_sites": 1, "over_the_lowest_form_eV": {"r²SCAN": 0.36}}, {"form": "C", "O": {"height_A": -1.74, "neighbours_A": {"Al": [1.8, 1.87, 1.92], "Ni": [1.99]}, "next_atom_beyond_those_A": 2.82, "Voronoi_volume_A3": 11.7, "Bader_charge_e": -1.69}, "over_the_lowest_form_eV": {"r²SCAN": 0.66}}, {"form": "D", "O": {"height_A": -1.05, "neighbours_A": {"Al": [1.8, 1.8], "Ni": [2.05, 2.07]}, "next_atom_beyond_those_A": 2.58, "Voronoi_volume_A3": 9.7, "Bader_charge_e": -1.6, "moment_muB": 0.03}, "over_the_lowest_form_eV": {"r²SCAN": 1.13}}, {"form": "E", "O": {"height_A": -1.36, "neighbours_A": {"Al": [1.85, 1.89, 1.93], "Ni": [2.1]}, "next_atom_beyond_those_A": 2.69, "Voronoi_volume_A3": 10.7, "Bader_charge_e": -1.72, "moment_muB": 0.0}, "antisites": ["Ni on Al"], "atoms_between_sites": ["Al", "O"], "host_atoms_well_off_their_sites": 2, "over_the_lowest_form_eV": {"r²SCAN": 1.14}}, {"form": "F", "O": {"height_A": -1.14, "neighbours_A": {"Al": [1.79, 1.8], "Ni": [2.01, 2.08]}, "next_atom_beyond_those_A": 2.66, "Voronoi_volume_A3": 9.8, "Bader_charge_e": -1.6}, "over_the_lowest_form_eV": {"r²SCAN": 1.22}}, {"form": "G", "O": {"height_A": -1.08, "neighbours_A": {"Al": [1.77, 1.78], "Ni": [2.03, 2.11]}, "next_atom_beyond_those_A": 2.68, "Voronoi_volume_A3": 9.7, "Bader_charge_e": -1.61}, "over_the_lowest_form_eV": {"r²SCAN": 1.24}}, {"form": "H", "O": {"height_A": -1.41, "neighbours_A": {"Al": [1.78, 1.86], "Ni": [2.07, 2.09]}, "next_atom_beyond_those_A": 2.55, "Voronoi_volume_A3": 10.5, "Bader_charge_e": -1.57, "moment_muB": 0.03}, "over_the_lowest_form_eV": {"r²SCAN": 1.27}}, {"form": "I", "O": {"height_A": -1.08, "neighbours_A": {"Al": [1.83, 1.88, 1.92], "Ni": [2.13, 2.22]}, "next_atom_beyond_those_A": 2.63, "Voronoi_volume_A3": 9.0, "Bader_charge_e": -1.72}, "over_the_lowest_form_eV": {"r²SCAN": 1.32}}, {"form": "J", "O": {"height_A": -1.02, "neighbours_A": {"Al": [1.77, 1.78], "Ni": [2.01, 2.12]}, "next_atom_beyond_those_A": 2.53, "Voronoi_volume_A3": 10.4, "Bader_charge_e": -1.6, "moment_muB": 0.01}, "antisites": ["Ni on Al"], "atoms_between_sites": ["Al", "O"], "host_atoms_well_off_their_sites": 2, "over_the_lowest_form_eV": {"r²SCAN": 1.36}}, {"form": "K", "O": {"height_A": -1.3, "neighbours_A": {"Al": [1.78, 1.85], "Ni": [2.11, 2.25, 2.28]}, "next_atom_beyond_those_A": 2.77, "Voronoi_volume_A3": 10.3, "Bader_charge_e": -1.58, "moment_muB": 0.03}, "atoms_between_sites": ["Ni", "Ni", "O"], "host_atoms_well_off_their_sites": 2, "over_the_lowest_form_eV": {"r²SCAN": 1.38}}], "main_hops": [{"hop": 1, "between_forms": ["H", "C"], "atoms_that_move_A": [["O", 1.89]], "O_at_the_top": {"height_A": -1.18, "neighbours_A": {"Al": [1.81, 1.86], "Ni": [2.14, 2.18]}, "next_atom_beyond_those_A": 2.55, "Voronoi_volume_A3": 10.3, "Bader_charge_e": -1.57, "moment_muB": 0.02}, "top_over_its_two_ends_eV": {"r²SCAN": [0.05, 0.65]}, "top_over_the_lowest_form_eV": {"r²SCAN": 1.32}}, {"hop": 2, "between_forms": ["E", "J"], "atoms_that_move_A": [["O", 1.23]], "O_at_the_top": {"height_A": -1.12, "neighbours_A": {"Al": [1.76, 1.76], "Ni": [1.97]}, "next_atom_beyond_those_A": 2.65, "Voronoi_volume_A3": 11.2, "Bader_charge_e": -1.62, "moment_muB": 0.0}, "top_over_its_two_ends_eV": {"r²SCAN": [0.26, 0.04]}, "top_over_the_lowest_form_eV": {"r²SCAN": 1.4}}, {"hop": 3, "between_forms": ["J", "D"], "atoms_that_move_A": [["Ni", 1.65], ["Al", 1.62]], "Ni_at_the_top": {"height_A": -0.98, "neighbours_A": {"N": [2.05], "Ni": [2.33, 2.55], "Al": [2.36, 2.39, 2.54, 2.71]}, "next_atom_beyond_those_A": 2.85, "Voronoi_volume_A3": 13.1, "moment_muB": 0.2}, "top_over_its_two_ends_eV": {"r²SCAN": [0.07, 0.3]}, "top_over_the_lowest_form_eV": {"r²SCAN": 1.42}}, {"hop": 4, "between_forms": ["D", "H"], "atoms_that_move_A": [["O", 2.15]], "O_at_the_top": {"height_A": -1.54, "neighbours_A": {"Al": [1.77, 1.78]}, "next_atom_beyond_those_A": 2.08, "Voronoi_volume_A3": 10.9, "Bader_charge_e": -1.56}, "top_over_its_two_ends_eV": {"r²SCAN": [0.38, 0.24]}, "top_over_the_lowest_form_eV": {"r²SCAN": 1.5}}, {"hop": 5, "between_forms": ["E", "G"], "atoms_that_move_A": [["Ni", 1.87], ["Al", 1.62]], "Ni_at_the_top": {"height_A": -0.95, "neighbours_A": {"N": [2.0], "O": [2.13], "Al": [2.32, 2.49], "Ni": [2.42, 2.51]}, "next_atom_beyond_those_A": 2.63, "Voronoi_volume_A3": 11.9, "Bader_charge_e": -0.5, "moment_muB": 0.44}, "top_over_its_two_ends_eV": {"r²SCAN": [0.46, 0.35]}, "top_over_the_lowest_form_eV": {"r²SCAN": 1.6}}, {"hop": 6, "between_forms": ["I", "F"], "atoms_that_move_A": [["O", 1.92]], "O_at_the_top": {"height_A": -1.33, "neighbours_A": {"Al": [1.77, 1.77]}, "next_atom_beyond_those_A": 2.07, "Voronoi_volume_A3": 10.2, "Bader_charge_e": -1.61}, "top_over_its_two_ends_eV": {"r²SCAN": [0.29, 0.38]}, "top_over_the_lowest_form_eV": {"r²SCAN": 1.61}}, {"hop": 7, "between_forms": ["B", "G"], "atoms_that_move_A": [["O", 2.33], ["Al", 1.04]], "O_at_the_top": {"height_A": -1.35, "neighbours_A": {"Al": [1.75, 1.75], "Ni": [1.95]}, "next_atom_beyond_those_A": 2.5, "Voronoi_volume_A3": 11.2, "Bader_charge_e": -1.62}, "top_over_its_two_ends_eV": {"r²SCAN": [1.35, 0.46]}, "top_over_the_lowest_form_eV": {"r²SCAN": 1.71}}, {"hop": 8, "between_forms": ["F", "K"], "atoms_that_move_A": [["O", 2.14], ["Ni", 1.2], ["Ni", 1.17]], "O_at_the_top": {"height_A": -1.41, "neighbours_A": {"Al": [1.76, 1.78], "Ni": [1.98]}, "next_atom_beyond_those_A": 2.38, "Voronoi_volume_A3": 11.1, "Bader_charge_e": -1.57, "moment_muB": 0.02}, "top_over_its_two_ends_eV": {"r²SCAN": [0.5, 0.35]}, "top_over_the_lowest_form_eV": {"r²SCAN": 1.73}}], "lowest_route_along_[001]": {"hops_in_a_repeat": 10, "repeat_A": {"[001]": 11.45, "[1-10]": 0.0}, "highest_hop": 8, "migration_barrier_eV": {"r²SCAN": 1.73, "PBEsol": 1.64, "RPBE": 1.6}}, "lowest_route_along_[1-10]": {"hops_in_a_repeat": 14, "repeat_A": {"[001]": 0.0, "[1-10]": 8.1}, "highest_hop": 4, "migration_barrier_eV": {"r²SCAN": 1.5, "PBEsol": 1.38, "RPBE": 1.43}}}], "result": {"in the perfect crystal": {"migration_barrier_eV": {"r²SCAN": 0.06, "PBEsol": 0.15, "RPBE": 0.09}}, "along [001]": {"migration_barrier_eV": {"r²SCAN": 1.73, "PBEsol": 1.64, "RPBE": 1.6}}, "along [1-10]": {"migration_barrier_eV": {"r²SCAN": 1.5, "PBEsol": 1.38, "RPBE": 1.43}}, "segregation_energy_eV_negative_if_bound": {"r²SCAN": -3.08, "PBEsol": -2.7, "RPBE": -2.83}, "easiest_top_over_the_lowest_state_in_the_perfect_crystal_eV": {"r²SCAN": -1.57, "PBEsol": -1.32, "RPBE": -1.39}, "easiest_direction_less_the_perfect_crystal_eV": {"r²SCAN": 1.45, "PBEsol": 1.22, "RPBE": 1.34}, "agreement": "The methods agree on the sign. In r²SCAN, PBEsol and RPBE the migration barrier is higher along the interface. They span 0.23 eV, or 16% of the largest.", "with_the_segregation_energy_counted": {"about": "That difference plus the segregation energy is the change in the activation energy of the flux that this defect carries, while it's dilute and in equilibrium with the perfect crystal. A strongly bound one soon fills its sites, and then gains less. Another defect may carry more.", "easiest_direction_less_the_perfect_crystal_eV": {"r²SCAN": -1.63, "PBEsol": -1.47, "RPBE": -1.48}, "agreement": "The methods agree on the sign. In r²SCAN, PBEsol and RPBE that flux has a lower activation energy along the interface. They span 0.16 eV, or 10% of the largest."}, "log10_rates": {"about": "The common logarithm of (kT/h) exp(−E/kT), per second, with that migration barrier as E. The prefactor is assumed, and entropies and correlation are left out, so it may be off by a few powers of ten. It's for a defect that is already there.", "at_100_C": {"easiest direction": {"r²SCAN": -7.4, "PBEsol": -5.7, "RPBE": -6.4, "spread": 1.7}, "perfect crystal": {"r²SCAN": 12.1, "PBEsol": 10.9, "RPBE": 11.7, "spread": 1.2}}, "at_400_C": {"easiest direction": {"r²SCAN": 1.9, "PBEsol": 2.8, "RPBE": 2.4, "spread": 0.9}, "perfect crystal": {"r²SCAN": 12.7, "PBEsol": 12.0, "RPBE": 12.5, "spread": 0.7}}}}, "structures": {"of": "O as an interstitial, at the interface, relaxed in r²SCAN", "cell_A": [[0.0, 8.0993, 0.0], [-11.4542, 0.0, 0.0], [0.1889, -0.3385, 24.4539]], "interface_at_z_A": 12.23, "symbols": "Ni Al Ni Al Ni Al Ni Al Ni Al Ni Al Ni Al Ni Al N N N N N N N N N N N Al Al Al Al Al Al Al Al Al Al Al Ni Al Ni Al Ni Al Ni Al Ni Al Ni Al Ni Al Ni Al Ni Al Ni Al Ni Al Ni Al Ni Al Ni Al Ni Al Ni Al Ni Al Ni Al Ni Al Ni Al Ni Al Ni Al Ni Al Ni Al Ni Al Ni Al Ni Al Ni Al Ni Al Ni Al Ni Al Ni Al Ni Al Ni Al Ni Al Ni Al Ni Al Ni Al Ni Al Ni Al Ni Al Al Ni Al Ni Al Ni Ni Al Al Ni N N N N N N N N N N N Al Al Al Al Al Al Al Al Al Al Al N N N N N N N N N N N Al Al Al Al Al Al Al Al Al Al Al N N N N N N N N N N N Al Al Al Al Al Al Al Al Al Al Al O", "lowest_form_A": [[5.05, -0.39, 23.44], [6.47, -6.46, 23.67], [4.98, -4.45, 23.66], [6.43, -2.44, 23.74], [7.88, -0.38, 23.55], [9.31, -6.47, 23.71], [7.82, -4.43, 23.71], [9.31, -2.43, 23.79], [10.78, -0.4, 23.73], [0.7, -6.5, 23.72], [10.72, -4.46, 23.64], [0.73, -2.42, 23.78], [2.21, -0.43, 23.69], [3.59, -6.49, 23.7], [2.14, -4.5, 23.51], [3.59, -2.43, 23.73], [9.96, -6.96, 20.64], [6.83, -6.22, 20.61], [3.72, -5.51, 20.55], [0.58, -4.78, 20.53], [8.9, -4.01, 20.58], [5.79, -3.27, 20.6], [2.7, -2.55, 20.6], [11.03, -1.82, 20.58], [7.86, -1.07, 20.54], [4.73, -0.34, 20.53], [1.63, -7.69, 20.61], [8.21, -7.44, 21.2], [5.08, -6.7, 21.14], [1.97, -5.91, 21.18], [10.3, -5.17, 21.23], [7.16, -4.46, 21.27], [4.06, -3.78, 21.24], [0.95, -3.06, 21.15], [9.26, -2.25, 21.08], [6.11, -1.48, 21.15], [3.01, -0.78, 21.25], [11.35, -8.17, 21.28], [4.84, -6.12, 1.25], [6.24, -4.11, 1.24], [4.82, -2.1, 1.31], [6.25, -0.05, 1.16], [7.68, -6.11, 1.28], [9.13, -4.11, 1.24], [7.66, -2.08, 1.28], [9.1, -0.06, 1.22], [10.55, -6.14, 1.28], [0.55, -4.12, 1.21], [10.57, -2.08, 1.29], [0.55, -0.07, 1.25], [1.98, -6.17, 1.25], [3.38, -4.12, 1.21], [2.0, -2.09, 1.31], [3.44, -0.07, 1.2], [4.83, -4.11, 3.27], [6.27, -2.08, 3.29], [4.85, -0.06, 3.23], [6.26, -6.13, 3.26], [7.69, -4.11, 3.28], [9.12, -2.08, 3.28], [7.68, -0.04, 3.23], [9.12, -6.13, 3.27], [10.56, -4.11, 3.25], [0.54, -2.08, 3.3], [10.55, -0.05, 3.25], [0.54, -6.13, 3.26], [1.97, -4.11, 3.24], [3.41, -2.08, 3.3], [1.98, -0.06, 3.26], [3.41, -6.13, 3.26], [4.86, -2.1, 5.3], [6.27, -0.06, 5.3], [4.87, -6.11, 5.25], [6.28, -4.1, 5.3], [7.71, -2.1, 5.32], [9.1, -8.16, 5.27], [7.7, -6.12, 5.26], [9.14, -4.1, 5.3], [10.53, -2.06, 5.32], [0.54, -8.15, 5.28], [10.54, -6.14, 5.27], [0.53, -4.1, 5.3], [1.97, -2.05, 5.31], [3.44, -0.06, 5.27], [1.96, -6.14, 5.24], [3.39, -4.1, 5.28], [4.87, -8.15, 7.37], [6.28, -6.12, 7.31], [4.84, -4.09, 7.29], [6.3, -2.06, 7.35], [7.7, -8.14, 7.35], [9.1, -6.12, 7.3], [7.71, -4.11, 7.34], [9.12, -2.08, 7.38], [10.51, -8.16, 7.27], [0.54, -6.14, 7.25], [10.52, -4.12, 7.37], [0.52, -2.08, 7.3], [2.04, -8.17, 7.27], [3.44, -6.12, 7.19], [1.97, -4.11, 7.34], [3.43, -2.08, 7.3], [4.76, -6.07, 9.22], [6.22, -4.08, 9.32], [4.85, -2.07, 9.3], [6.29, -8.07, 9.4], [7.69, -6.06, 9.39], [9.11, -4.03, 9.41], [7.68, -2.02, 9.51], [9.18, -8.14, 9.35], [10.51, -6.16, 9.23], [0.52, -4.2, 9.29], [10.67, -2.07, 9.44], [0.53, -8.1, 9.19], [2.11, -6.26, 9.11], [3.36, -4.06, 9.33], [1.96, -2.05, 9.24], [3.5, -8.17, 9.46], [4.7, -3.88, 11.24], [6.16, -1.89, 11.35], [5.74, -6.18, 11.34], [7.44, -4.27, 11.3], [9.21, -1.94, 11.37], [7.92, -7.73, 11.3], [9.5, -5.79, 11.42], [13.25, -8.31, 11.08], [10.8, -8.0, 11.25], [1.63, -5.94, 11.34], [0.91, -2.6, 11.38], [3.46, -1.78, 11.3], [8.2, -7.41, 13.25], [5.15, -6.64, 13.1], [1.94, -5.9, 13.16], [10.21, -5.23, 13.13], [7.18, -4.45, 13.25], [4.06, -3.72, 13.13], [0.87, -2.89, 13.24], [9.25, -2.23, 13.22], [6.13, -1.53, 13.19], [3.0, -0.78, 13.05], [11.3, -8.12, 13.2], [9.94, -6.98, 13.8], [6.87, -6.21, 13.8], [3.72, -5.46, 13.66], [0.51, -4.7, 13.67], [8.9, -3.99, 13.75], [5.78, -3.3, 13.76], [2.68, -2.53, 13.71], [10.97, -1.74, 13.81], [7.86, -1.05, 13.78], [4.74, -0.3, 13.63], [1.61, -7.7, 13.68], [9.95, -6.96, 15.68], [6.83, -6.23, 15.68], [3.71, -5.5, 15.58], [0.56, -4.75, 15.59], [8.92, -4.01, 15.66], [5.78, -3.29, 15.65], [2.68, -2.55, 15.62], [10.99, -1.8, 15.69], [7.87, -1.08, 15.68], [4.74, -0.33, 15.57], [1.63, -7.71, 15.59], [8.21, -7.41, 16.24], [5.08, -6.68, 16.19], [1.96, -5.94, 16.15], [10.29, -5.2, 16.22], [7.17, -4.46, 16.22], [4.04, -3.74, 16.19], [0.93, -3.0, 16.19], [9.25, -2.26, 16.24], [6.1, -1.52, 16.19], [3.0, -0.79, 16.18], [11.34, -8.14, 16.23], [8.21, -7.38, 18.13], [5.08, -6.66, 18.09], [1.96, -5.92, 18.07], [10.28, -5.18, 18.11], [7.16, -4.44, 18.12], [4.04, -3.72, 18.1], [0.93, -2.98, 18.1], [9.25, -2.24, 18.14], [6.11, -1.5, 18.09], [2.99, -0.76, 18.08], [11.34, -8.12, 18.13], [9.96, -6.93, 18.72], [6.82, -6.2, 18.69], [3.7, -5.47, 18.65], [0.58, -4.74, 18.65], [8.9, -4.0, 18.68], [5.78, -3.26, 18.69], [2.68, -2.52, 18.68], [11.02, -1.78, 18.67], [7.86, -1.04, 18.65], [4.73, -0.31, 18.64], [1.63, -7.67, 18.69], [12.27, -4.38, 11.07]], "top_of_the_easiest_route_A": [[5.05, -0.39, 23.44], [6.47, -6.46, 23.67], [4.98, -4.45, 23.66], [6.43, -2.44, 23.74], [7.88, -0.38, 23.55], [9.31, -6.47, 23.71], [7.82, -4.43, 23.71], [9.31, -2.43, 23.79], [10.78, -0.4, 23.73], [0.7, -6.5, 23.72], [10.72, -4.46, 23.64], [0.73, -2.42, 23.78], [2.21, -0.43, 23.69], [3.59, -6.49, 23.7], [2.14, -4.5, 23.51], [3.59, -2.43, 23.73], [9.96, -6.96, 20.64], [6.83, -6.22, 20.61], [3.72, -5.51, 20.55], [0.58, -4.78, 20.53], [8.9, -4.01, 20.58], [5.79, -3.27, 20.6], [2.7, -2.55, 20.6], [11.03, -1.82, 20.58], [7.86, -1.07, 20.54], [4.73, -0.34, 20.53], [1.63, -7.69, 20.61], [8.21, -7.44, 21.2], [5.08, -6.7, 21.14], [1.97, -5.91, 21.18], [10.3, -5.17, 21.23], [7.16, -4.46, 21.27], [4.06, -3.78, 21.24], [0.95, -3.06, 21.15], [9.26, -2.25, 21.08], [6.11, -1.48, 21.15], [3.01, -0.78, 21.25], [11.35, -8.17, 21.28], [4.83, -6.14, 1.25], [6.24, -4.12, 1.25], [4.82, -2.12, 1.32], [6.24, -0.07, 1.17], [7.67, -6.13, 1.28], [9.12, -4.12, 1.24], [7.66, -2.09, 1.29], [9.09, -0.07, 1.22], [10.54, -6.16, 1.28], [0.54, -4.14, 1.2], [10.56, -2.1, 1.28], [0.54, -0.08, 1.26], [1.97, -6.18, 1.26], [3.37, -4.14, 1.21], [1.99, -2.11, 1.3], [3.43, -0.08, 1.21], [4.82, -4.14, 3.27], [6.26, -2.12, 3.29], [4.83, -0.1, 3.24], [6.26, -6.17, 3.26], [7.68, -4.14, 3.28], [9.11, -2.12, 3.29], [7.68, -0.09, 3.25], [9.11, -6.17, 3.28], [10.54, -4.15, 3.25], [0.52, -2.12, 3.3], [10.53, -0.09, 3.28], [0.51, -6.17, 3.27], [1.95, -4.15, 3.23], [3.38, -2.12, 3.3], [1.96, -0.1, 3.28], [3.39, -6.17, 3.26], [4.85, -2.15, 5.3], [6.26, -0.12, 5.3], [4.84, -6.18, 5.24], [6.26, -4.16, 5.3], [7.69, -2.15, 5.32], [9.1, -8.22, 5.32], [7.69, -6.19, 5.28], [9.11, -4.16, 5.31], [10.52, -2.13, 5.33], [0.51, -8.22, 5.31], [10.51, -6.19, 5.29], [0.5, -4.16, 5.28], [1.92, -2.13, 5.32], [3.4, -0.12, 5.28], [1.92, -6.2, 5.25], [3.37, -4.16, 5.26], [4.8, -8.23, 7.33], [6.25, -6.2, 7.3], [4.81, -4.17, 7.28], [6.26, -2.13, 7.34], [7.68, -8.21, 7.37], [9.08, -6.21, 7.38], [7.66, -4.18, 7.35], [9.09, -2.16, 7.4], [10.54, -8.24, 7.37], [0.5, -6.2, 7.26], [10.49, -4.22, 7.35], [0.49, -2.17, 7.34], [1.98, -8.24, 7.35], [3.39, -6.2, 7.18], [1.96, -4.18, 7.28], [3.41, -2.15, 7.26], [4.71, -6.14, 9.17], [6.13, -4.12, 9.34], [4.76, -2.12, 9.29], [6.18, -8.17, 9.35], [7.5, -6.16, 9.46], [9.02, -4.23, 9.4], [7.62, -2.08, 9.49], [9.15, -8.19, 9.39], [10.62, -6.24, 9.34], [0.55, -4.23, 9.26], [10.46, -2.3, 9.45], [0.6, -8.18, 9.32], [2.02, -6.22, 9.12], [3.31, -4.18, 9.35], [2.1, -2.16, 9.22], [3.42, -8.15, 9.46], [4.59, -3.75, 11.27], [6.07, -1.9, 11.36], [5.64, -6.16, 11.29], [7.39, -4.27, 11.31], [9.04, -2.28, 11.4], [7.72, -8.14, 11.22], [8.99, -6.15, 11.52], [10.6, -4.42, 11.21], [10.78, -7.75, 11.33], [1.15, -6.01, 11.27], [1.06, -2.76, 11.38], [3.43, -1.51, 11.32], [8.24, -7.31, 13.11], [5.16, -6.62, 13.06], [1.9, -5.92, 13.02], [10.25, -5.14, 13.17], [7.22, -4.42, 13.27], [4.09, -3.72, 13.17], [0.95, -2.92, 13.22], [9.28, -2.19, 13.25], [6.16, -1.5, 13.2], [3.04, -0.78, 13.1], [11.32, -8.09, 13.21], [10.02, -6.93, 13.8], [6.87, -6.16, 13.78], [3.69, -5.47, 13.6], [0.56, -4.7, 13.72], [8.93, -3.95, 13.79], [5.81, -3.28, 13.77], [2.74, -2.51, 13.73], [11.02, -1.73, 13.77], [7.9, -0.98, 13.74], [4.76, -0.28, 13.64], [1.64, -7.71, 13.64], [9.96, -6.93, 15.67], [6.85, -6.21, 15.66], [3.71, -5.5, 15.55], [0.6, -4.74, 15.61], [8.94, -3.99, 15.68], [5.81, -3.27, 15.66], [2.7, -2.54, 15.63], [11.02, -1.79, 15.66], [7.89, -1.03, 15.64], [4.77, -0.31, 15.58], [1.65, -7.69, 15.57], [8.22, -7.38, 16.24], [5.09, -6.66, 16.18], [1.98, -5.94, 16.17], [10.31, -5.18, 16.23], [7.18, -4.44, 16.23], [4.06, -3.74, 16.18], [0.95, -2.98, 16.2], [9.27, -2.22, 16.23], [6.13, -1.5, 16.18], [3.02, -0.77, 16.17], [11.37, -8.12, 16.21], [8.22, -7.37, 18.13], [5.09, -6.64, 18.08], [1.97, -5.92, 18.07], [10.3, -5.17, 18.11], [7.17, -4.43, 18.12], [4.05, -3.71, 18.09], [0.94, -2.97, 18.1], [9.26, -2.22, 18.13], [6.12, -1.49, 18.09], [3.0, -0.76, 18.08], [11.35, -8.11, 18.11], [9.97, -6.93, 18.72], [6.83, -6.19, 18.7], [3.71, -5.46, 18.66], [0.6, -4.73, 18.65], [8.91, -3.99, 18.68], [5.79, -3.25, 18.69], [2.69, -2.52, 18.68], [11.02, -1.77, 18.67], [7.87, -1.03, 18.66], [4.74, -0.3, 18.64], [1.64, -7.67, 18.69], [11.98, -1.22, 10.69]]}, "notes_on_the_results": {"doubts": ["For O as an interstitial, at the interface: its route along [001] passes a form with an atom on another element's site, and such routes weren't sought systematically.", "For O as an interstitial, at the interface: its route along [1-10] passes a form with an atom on another element's site, and such routes weren't sought systematically.", "For O as an interstitial, at the interface: its lowest form also has Ni of the clean cell over 0.7 Å from any site, as when the guest pushes an atom aside or takes its place, or the other material flexes. The relaxed hops of its routes don't pass that form, so its barriers assume equilibrium between the forms, and leaving it may take more.", "The clean interface is only metastable. "]}, "run_times": ["search for forms and paths on the learned potential PET-MAD, 2 runs (197 atoms): 4 to 3,821 s each on 16 vCPUs (AMD EPYC).", "r²SCAN relaxations of forms, paths and saddles in the DFT code, 73 runs (129 to 197 atoms): 93 to 6,906 s each on 8 vCPUs (AMD EPYC, AMD EPYC 9755, Intel Xeon).", "search for forms and paths on the learned potential PET-MAD, 23 runs (129 to 197 atoms): 3 to 2,420 s each on 8 vCPUs (AMD EPYC, Intel Xeon).", "r²SCAN relaxations of forms, paths and saddles in the DFT code (197 atoms): 2,129 s on 32 vCPUs (AMD EPYC 9755).", "r²SCAN single point, with a search for lower electronic states, in the DFT code, 20 runs (196 to 197 atoms): 54 to 78 s each on one H100.", "PBEsol stresses of the perfect crystal, for its lattice, in the DFT code (2 atoms): 5 s on 16 vCPUs (AMD EPYC).", "PBEsol single point, with a search for lower electronic states, in the DFT code, 4 runs (197 atoms): 25 to 28 s each on one H100.", "RPBE stresses of the perfect crystal, for its lattice, in the DFT code (2 atoms): 7 s on 16 vCPUs (AMD EPYC).", "RPBE single point, with a search for lower electronic states, in the DFT code, 4 runs (197 atoms): 28 to 36 s each on one H100.", "PBEsol single point, with a search for lower electronic states, in the DFT code, 3 runs (129 to 196 atoms): 84 to 386 s each on 16 vCPUs (AMD EPYC, Intel Xeon).", "RPBE single point, with a search for lower electronic states, in the DFT code, 3 runs (129 to 196 atoms): 108 to 681 s each on 16 vCPUs (AMD EPYC, AMD EPYC 9R45, Intel Xeon).", "r²SCAN single point, with a search for lower electronic states, in the DFT code, 2 runs (129 atoms): 263 to 410 s each on 16 vCPUs (AMD EPYC).", "r²SCAN single point, with a search for lower electronic states, in the DFT code (128 atoms): 32 s on one H200.", "PBEsol single point, with a search for lower electronic states, in the DFT code (128 atoms): 19 s on one H200.", "RPBE single point, with a search for lower electronic states, in the DFT code (128 atoms): 20 s on one H200."]}